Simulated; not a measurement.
{"material": "Pm-3m AuZn(111) on Fm-3m Au(111)", "family": "joints between two conductors", "design": {"substrate": "Au", "film": "AuZn", "fit": 1}, "method": "One abrupt interface between two stoichiometric slabs in vacuum, at 0 K, with the film strained to the substrate. Indices are on the axes of each space group's standard setting. Each crystal was relaxed beforehand in r²SCAN+rVV10 in VASP. The learned potential PET-MAD ranked its faces and endings, and with D3 chose the arrangement, and but for magnetic metals and some other magnets set the film's thinning and inner displacements and each slab's far face, which DFT holds as they are. r²SCAN+rVV10 in our DFT code (PAW, 480 eV, dipole correction) relaxed up to 6 Å on each side of the interface, and the same atoms of each slab alone, for up to three pairs of endings. The values are those of the pair with the highest work of separation less the cost of its two cuts, which is the potential's less what the bare slabs gain in DFT.", "check_against_measurements": {"summary": "The works were compared with published values for 30 pairs. The 6 pairs of solid elements, whose values rest on estimated surface energies, were 0.27 J/m² off (root mean square), but the 24 of a metal on a carbide, nitride or boride, mostly measured as liquid drops and then raised by 28% (the median by which the solid metals' calculated surface energies exceed their liquids' measured surface tensions), were 1.3 J/m² too high on average, and their differences hardly beat predicting none (1.15 against 1.26 J/m²). The work functions of 41 faces, nearly all of elements, were 0.31 eV off, and 0.11 eV too low on average. Works between other compounds, and the distance, are unchecked. About a fifth of the library was added after this comparison: most of its magnets, ordered alloys and semimetals, every crystal of over 24 atoms, and those with Pr, Nd or a noble gas.", "properties": {"work of separation": {"bar": "missed, with an error in a change of 1.18 J/m², against a bar of 0.45 and 1.44 for predicting no change", "least_change_taken_as_resolved": "1.45 J/m²"}, "contact potential": {"bar": "missed, with an error in a change of 0.41 eV, against a bar of 0.30 and 0.82 for predicting no change", "least_change_taken_as_resolved": "0.45 eV"}}}, "warnings": ["Nothing tests how far the two crystals would react in time, or whether this interface could be grown. Other faces, endings or oxygen contents can give very different values."], "substrate": {"formula": "Au", "space_group": "Fm-3m", "lattice_lengths_A": [4.112, 4.112, 4.112], "face": "(111)", "cells_in_the_ending": 1, "outer_planes_before_relaxing": "Au, Au at 2.4 Å", "bare_work_function_eV": 5.25}, "film": {"formula": "AuZn", "space_group": "Pm-3m", "lattice_lengths_A": [3.14, 3.14, 3.14], "face": "(111)", "cells_in_the_ending": 1, "outer_planes_before_relaxing": "Zn, Au at 0.9 Å, Zn at 1.8 Å, Au at 2.7 Å", "on_the_relaxed_bare_face": "each element's outermost atom lies at a depth of 0.0 Å for Zn and 0.3 Å for Au", "note": "The lattice lengths are the unstrained crystal's, and the bare levels the strained film's.", "bare_work_function_eV": 4.6}, "fit": "3 cells of AuZn(111) on 7 of Au(111), with [11-2] along [2-31], in 51.2 Å² and 77 atoms; the film is strained by +0.0% and +0.0% in the plane and +0.3% along its normal", "values": {"work_of_separation_J_per_m2": 2.16, "shortest_distance_across_A": 2.46, "contact_potential_eV": -0.65}, "standard_errors": {"work_of_separation_J_per_m2": 0.01, "contact_potential_eV": 0.02, "shortest_distance_across_A": 0.11}, "definitions": {"work_of_separation_J_per_m2": "The energy to part the interface into two relaxed slabs, with the film still strained.", "shortest_distance_across_A": "The shortest distance between an atom of the substrate and one of the film.", "contact_potential_eV": "The film's work function less the substrate's, on the bare faces that join.", "standard_errors": "Rough allowances for tied endings, a field in a slab, charge in r²SCAN's bands or a semimetal's gap on the k-mesh. They aren't statistical, and leave out the method's own error."}, "search": ["the learned potential PET-MAD, with D3's dispersion, relaxed 32 placings of 2 pairs of endings, and has a work of separation of 2.17 J/m² for this one", "AuZn ends, before relaxing and in one cell of its face, in Zn, Au at 0.9 Å, Zn at 1.8 Å, Au at 2.7 Å"], "other_endings": ["in the same DFT with AuZn ending in Au, Zn at 0.9 Å, Au at 1.8 Å, Zn at 2.7 Å, which ranks 0.05 J/m² behind: contact potential −0.62 eV and work of separation 2.13 J/m², with a bare work function of 4.63 eV for AuZn and Zn–Au nearest across (its joined cell's furthest atom, of Zn, moved 0.76 Å)", "another pair of endings ties with the first, in this ranking or in the potential's alone, so its values could have come first"], "bonding": "shortest distance across 2.46 Å (Zn–Au, the film's atom first); contacts within 1.17 times their covalent radii and 0.7 Å of both atoms' shortest: Zn–Au 17.6 per nm² at 2.46–2.97 Å, Au–Au 7.8 per nm² at 2.82–2.98 Å", "structure": {"cell_A": [[-1.454, 7.554, 0.0], [-5.815, -5.036, 0.0], [0.0, 0.0, 36.0]], "symbols": "Au Au Au Au Au Au Au Au Au Au Au Au Au Au Au Au Au Au Au Au Au Au Au Au Au Au Au Au Au Au Au Au Au Au Au Au Zn Au Zn Au Zn Au Zn Au Zn Au Zn Au Zn Au Zn Au Zn Au Zn Au Zn Au Zn Au Zn Au Zn Au Zn Au Zn Au Zn Au Zn Au Zn Au Zn Au Zn", "substrate_atoms": 35, "positions_from_the_learned_potential_A": [[-4.36, -0.84, 6.54], [-4.36, -2.52, 8.97], [-2.91, -1.68, 11.34], [-4.37, -0.82, 13.77], [-4.32, -2.58, 16.02], [-5.81, 1.68, 6.54], [-5.81, -0.0, 8.97], [-4.36, 0.84, 11.34], [-5.81, 1.65, 13.7], [-5.85, 0.01, 16.28], [-2.91, 1.68, 6.54], [-2.91, -0.0, 8.97], [-1.45, 0.84, 11.34], [-2.9, 1.66, 13.75], [-2.9, 0.0, 16.27], [-4.36, 4.19, 6.54], [-4.36, 2.51, 8.97], [-2.91, 3.36, 11.34], [-4.33, 4.19, 13.7], [-4.42, 2.47, 16.06], [-5.81, -3.36, 6.54], [-1.45, 7.55, 8.97], [-5.81, 3.36, 11.34], [-5.83, -3.33, 13.66], [-0.03, 0.06, 15.95], [-1.45, 4.19, 6.54], [-1.45, 2.51, 8.97], [-5.81, -1.68, 11.34], [-1.46, 4.21, 13.76], [-1.41, 2.53, 16.15], [-1.45, -0.84, 6.54], [-2.91, 5.03, 8.97], [-1.45, 5.88, 11.34], [-1.5, -0.87, 13.74], [-2.92, 5.01, 16.36], [-5.49, 3.47, 29.46], [-1.61, 6.82, 29.05], [-0.64, 1.79, 28.08], [-5.49, 3.47, 26.91], [-1.62, 6.82, 26.17], [-0.65, 1.79, 25.27], [-5.49, 3.47, 24.31], [-1.61, 6.83, 23.4], [-0.61, 1.79, 22.54], [-5.48, 3.47, 21.46], [-1.64, 6.81, 20.76], [-0.55, 1.78, 19.77], [-5.58, 3.47, 18.63], [-1.73, 6.63, 18.18], [-1.12, 4.31, 29.46], [-3.06, 2.63, 29.05], [-3.55, 5.14, 28.08], [-1.13, 4.31, 26.91], [-3.07, 2.63, 26.17], [-3.55, 5.15, 25.27], [-1.13, 4.31, 24.31], [-3.07, 2.63, 23.4], [-3.57, 5.11, 22.5], [-1.11, 4.31, 21.63], [-3.04, 2.63, 20.74], [-3.61, 5.08, 19.69], [-1.11, 4.25, 18.96], [-3.04, 2.63, 18.15], [-2.58, 0.11, 29.46], [-4.52, -1.57, 29.05], [-5.0, 0.95, 28.08], [-2.59, 0.11, 26.91], [-4.52, -1.57, 26.17], [-5.01, 0.95, 25.27], [-2.58, 0.11, 24.31], [-4.52, -1.57, 23.4], [-5.02, 0.98, 22.52], [-2.58, 0.12, 21.69], [-4.5, -1.55, 20.74], [-5.04, 1.04, 19.74], [-2.54, 0.16, 19.08], [-4.48, -1.32, 18.15]], "relaxed_positions_A": [[-4.36, -0.84, 6.54], [-4.36, -2.52, 8.97], [-2.91, -1.68, 11.34], [-4.38, -0.81, 13.77], [-4.32, -2.58, 15.98], [-5.81, 1.68, 6.54], [-5.81, -0.0, 8.97], [-4.36, 0.84, 11.34], [-5.82, 1.65, 13.67], [-5.87, 0.01, 16.27], [-2.91, 1.68, 6.54], [-2.91, -0.0, 8.97], [-1.45, 0.84, 11.34], [-2.88, 1.66, 13.74], [-2.9, -0.01, 16.24], [-4.36, 4.19, 6.54], [-4.36, 2.51, 8.97], [-2.91, 3.36, 11.34], [-4.32, 4.18, 13.68], [-4.42, 2.45, 16.02], [-5.81, -3.36, 6.54], [-1.45, 7.55, 8.97], [-5.81, 3.36, 11.34], [-5.82, -3.32, 13.64], [-0.03, 0.06, 15.9], [-1.45, 4.19, 6.54], [-1.45, 2.51, 8.97], [-5.81, -1.68, 11.34], [-1.46, 4.22, 13.76], [-1.41, 2.52, 16.13], [-1.45, -0.84, 6.54], [-2.91, 5.03, 8.97], [-1.45, 5.88, 11.34], [-1.51, -0.88, 13.72], [-2.93, 5.0, 16.36], [-5.46, 3.47, 29.41], [-1.58, 6.83, 29.01], [-0.61, 1.79, 28.04], [-5.46, 3.47, 26.86], [-1.59, 6.83, 26.13], [-0.62, 1.8, 25.22], [-5.46, 3.48, 24.27], [-1.58, 6.83, 23.36], [-0.58, 1.8, 22.49], [-5.47, 3.47, 21.38], [-1.63, 6.81, 20.73], [-0.53, 1.77, 19.69], [-5.58, 3.48, 18.52], [-1.71, 6.64, 18.15], [-1.09, 4.31, 29.41], [-3.03, 2.64, 29.01], [-3.52, 5.15, 28.04], [-1.1, 4.31, 26.86], [-3.04, 2.63, 26.13], [-3.52, 5.15, 25.22], [-1.1, 4.32, 24.27], [-3.04, 2.64, 23.36], [-3.55, 5.12, 22.45], [-1.09, 4.32, 21.6], [-3.01, 2.65, 20.72], [-3.63, 5.08, 19.6], [-1.12, 4.24, 18.93], [-3.04, 2.62, 18.12], [-2.55, 0.12, 29.41], [-4.49, -1.56, 29.01], [-4.97, 0.95, 28.04], [-2.56, 0.12, 26.86], [-4.49, -1.56, 26.13], [-4.98, 0.96, 25.22], [-2.55, 0.12, 24.27], [-4.49, -1.56, 23.36], [-4.99, 1.0, 22.46], [-2.57, 0.12, 21.65], [-4.5, -1.55, 20.71], [-5.03, 1.06, 19.65], [-2.53, 0.17, 19.03], [-4.48, -1.31, 18.12]], "largest_force_eV_per_A": 0.019}, "run_times": ["structure search with the learned potential PET-MAD and D3 (77 atoms): 101 s on 16 vCPUs (AMD EPYC).", "r²SCAN+rVV10 relaxation of a slab in our DFT code, 5 runs (35 to 77 atoms): 81 to 388 s each on 16 vCPUs (AMD EPYC, Intel Xeon).", "r²SCAN+rVV10 single point of a slab in our DFT code, 5 runs (35 to 77 atoms): 49 to 239 s each on 16 vCPUs (AMD EPYC)."]}